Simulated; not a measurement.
{"formula": "Rb2NpSi3O9", "space_group": "P6_3/m", "property": "relaxed structure and formation energy", "method": {"name": "r²SCAN+U (U = 1 eV on Np)", "program": "dft", "known_error": "On 18 oxides and halides of Np and Pu in our tests, each left out of the fit of its elements' energies, it missed measured formation enthalpies by 0.04 eV per atom on average, but, partly against estimated enthalpies, it put some halides 0.05 to 0.27 too low."}, "notes": ["A learned potential took the relaxation's first steps, and DFT finished it. No distortion of lower symmetry was looked for, except any that an order of spins or orbitals brings, so the crystal may be unstable against one.", "The values with spin–orbit coupling rest on a further run, with no atom moved and the spins started along c. All the others leave it out.", "The hull is built from a list of measured and predicted phases of these elements, in the same method. Most of those were relaxed by a learned potential and then loosely by DFT, which in a few left the potential's cell as it was.", "The energies of the metals with a U, and of O₂, F₂ and Cl₂, each have a shift that is fitted to measured formation enthalpies.", "A label such as O1 counts that element's sites, in the structure's order.", "The formation energy is relative to bcc Rb, Np's fitted energy, diamond Si and O₂'s fitted energy.", "Our list of phases has no other structure of this formula, so none was compared.", "The moments on neptunium are the spins alone, without the orbital moment, which opposes the spin and is usually as large or larger. The real moments on neptunium, and their order, may be quite different, or they may vanish.", "Neptunium has no stable isotope, so this crystal is radioactive.", "The formation energy isn't corrected for spin–orbit coupling.", "In our tests on NpO₂ and PuO₂, the gap in r²SCAN+U was 0.9 to 1.4 eV too narrow (against the measured gaps in McCleskey et al., J. Appl. Phys. 113, 013515, 2013).", "With spin–orbit coupling a gap in r²SCAN+U is usually too narrow, so it needn't be nearer the real one than the gap without.", "r²SCAN+U can choose the wrong magnetic order, or give one to a crystal that really has none."], "caution": "Some of these results are doubtful; see the notes after them.", "structure": {"cell": {"a": 7.226, "c": 10.529}, "sites": [["Rb", "4f", "1/3", "2/3", 0.0573], ["Np", "2b", 0, 0, 0], ["Si", "6h", 0.3966, 0.1328, 0.25], ["O", "6h", 0.4921, 0.3931, 0.25], ["O", "12i", 0.0293, 0.7603, 0.6207]], "relaxed_in": "r²SCAN+U (U = 1 eV on Np)", "before_relaxation": {"source": "a guess, made by putting other elements into another crystal's structure, and relaxing or resizing it with learned potentials", "space_group": "P6_3/m", "cell": {"a": 7.241, "c": 10.552}, "sites": [["Rb", "4f", "1/3", "2/3", 0.0526], ["Np", "2b", 0, 0, 0], ["Si", "6h", 0.3957, 0.1325, 0.25], ["O", "6h", 0.4932, 0.3931, 0.25], ["O", "12i", 0.0292, 0.7604, 0.6212]]}}, "values": {"formation_energy_eV_per_atom": -3.093, "energy_above_hull_meV_per_atom": 0, "band_gap_eV": 2.91, "gap_is_direct": true, "least_direct_gap_eV": 2.91, "density_g_per_cm3": 4.44, "volume_Å3_per_atom": 15.87, "magnetic_order": "antiferromagnetic", "kind_of_order_is_decided_in_this_method": false, "net_moment_μB_per_formula_unit": 0.0, "band_gap_with_spin_orbit_eV": 2.73, "dimensions_of_bonding": 3, "is_polar": false, "nearest_neighbours_Å": {"Si–O": 1.6, "Np–O": 2.24, "Rb–O": 2.96}, "neighbours": {"Rb": "9 O (3 at 2.96, 3 at 3.21 and 3 at 3.41 Å) [3 more O at 3.58 Å]", "Np": "6 O at 2.24 Å [NpO₆ octahedron]", "Si": "4 O (2 at 1.60 and 2 at 1.65 Å) [SiO₄ tetrahedron, angles 106 to 116°]", "O1": "2 Si at 1.65 Å (134° apart) and 2 Rb at 3.41 Å", "O2": "1 Si at 1.60 Å, 1 Np at 2.24 Å and 2 Rb at 2.96 and 3.21 Å"}, "shortest_distances_of_other_pairs_Å": {"Si–Si": 3.04, "Np–Si": 3.65, "Rb–Si": 3.68}, "lowest_mixture_of_other_formulas": [{"formula": "Rb2Si4O9", "space_group": "P-1", "share_of_atoms": 0.5, "formation_energy_eV_per_atom": -2.947, "structure_is_by_analogy": true}, {"formula": "Rb2Si2O5", "space_group": "P2_1/c", "share_of_atoms": 0.3, "formation_energy_eV_per_atom": -2.811, "structure_is_by_analogy": true}, {"formula": "NpO2", "space_group": "Fm-3m", "share_of_atoms": 0.2, "formation_energy_eV_per_atom": -3.662, "structure_is_from": "the Materials Project"}], "energy_above_that_mixture_meV_per_atom": -44}, "notes_on_the_results": {"notes": ["The lowest orders that were compared lie within 1 meV per magnetic atom of each other, so in this method the crystal would order only below about 10 K, if at all, unless other pairs of spins couple more strongly.", "Through its 6 O, Np shares corners with 6 Si. Through its 4 O, Si shares corners with 2 Np and 2 Si (Si–O–Si 134°). That count leaves out Rb.", "The relaxed crystal is itself among the listed phases, one built by analogy with a form of Rb₂ThSi₃O₉.", "The magnetic order is undecided, since the lowest states are too close to rank with confidence.", "The gap depends on the order: in r²SCAN+U and on the same k-points, another state, with a net moment of 3.0 μB per formula unit, has a gap that is 0.22 eV narrower.", "Occupations of the f shells' natural orbitals, out of 1 for each spin, with U = 1 eV on Np: Np, majority 1.00 × 3, 0.13 × 2, 0.10, 0.00 and minority 0.10 × 2, 0.08, 0.03 × 3, 0.00. These 5f orbitals are found without spin–orbit coupling, which would mix them, so the real states are combinations of them.", "The electrons with a U may settle in several states, and this is the lowest that a search found in this cell.", "The band gap is direct, at Γ. The valence bands are as high at M, to within 0.01 eV."]}, "run_times": {"relaxation_and_ground_state": ["The learned potential PET-OMat, first guess at the structure, which DFT may not use (30 atoms): 12 s on 4 vCPUs (AMD EPYC).", "r²SCAN+U single point, 13 runs: from 23 s to 3.7 min (both of those: 30 atoms, 48 k-points, spin-polarised) on 16 vCPUs, summing to 16 min.", "r²SCAN+U single point, 6 runs (30 atoms, light settings): from 19 s (18 k-points) to 93 s (32 k-points, spin-polarised) on 4 vCPUs, summing to 4.7 min.", "r²SCAN+U search for the lowest filling of the orbitals, 2 runs (30 atoms, 2×2×2 k-mesh, spin-polarised, light settings): 25 s to 12 min each on 4 vCPUs.", "r²SCAN+U relaxation (30 atoms, 48 k-points, spin-polarised, 8 steps): 1.8 min on 16 vCPUs (AMD EPYC).", "r²SCAN+U single point with band energies, 3 runs (30 atoms, spin-polarised): from 17 s (18 k-points, bands at 11 k-points) to 76 s (100 k-points, bands at 14 k-points) on 16 vCPUs, summing to 2.5 min.", "r²SCAN+U+SOC single point with band energies, 2 runs (30 atoms, 18 k-points): 1.9 min (bands at 11 k-points) and 6.8 min (with a search for the band edges over many further k-points) on 16 vCPUs (AMD EPYC).", "Together these used 8.9 vCPU-hours."]}}